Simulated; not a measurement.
{"formula": "TaAuZn2", "space_group": "P4mm", "property": "Mössbauer parameters", "of": {"nucleus": "197Au"}, "method": {"name": "r²SCAN", "program": "dft", "known_error": "Those of linear gold(I) were 11 to 38% too small, and those of square-planar gold(III) up to 1.9 mm/s off, most of all where the measured one is near zero."}, "notes": ["Spin–orbit coupling is left out, which can move the gradients at and beside Ta and Au. In our tests it moved some heavy elements' by next to nothing, and Bi's in Bi₂Se₃ by over half.", "The line was fitted to shifts from −1.47 to +2.45 mm/s, so one outside that range may be further off."], "structure": {"cell": {"a": 2.911, "c": 7.361}, "sites": [["Ta", "1a", 0, 0, 0], ["Au", "1b", 0.5, 0.5, 0.2787], ["Zn", "1a", 0, 0, 0.5249], ["Zn", "1b", 0.5, 0.5, 0.7482]], "relaxed_in": "r²SCAN", "starting_structure": "a calculated one from the Alexandria database"}, "values": {"sites": {"Au": {"isomer_shift_mm_per_s": null, "quadrupole_splitting_mm_per_s": -0.65, "Vzz_1e21_V_per_m2": -6.08, "asymmetry": 0, "Vzz_axis": "along c"}}}, "ground_state": {"method": "r²SCAN", "program": "dft", "energy_above_hull_meV_per_atom": 86, "magnetic_order": "none"}, "notes_on_the_results": {"notes": ["The parameters are for atoms at rest. Velocities are for the γ ray of 77.3 keV. The splitting has the sign of eQVzz, for the ground level's tabulated quadrupole moment Q of +547 mb (Stone, IAEA, INDC(NDS)-0833, 2021).", "At Au the isomer shift comes out as +2.76 mm/s.", "By Löwdin's projections in the DFT code, Au's d orbitals hold 9.65 electrons, and dxy + dx²−y² − (dxz + dyz)/2 − dz² is +0.03, with z along the axis of Vzz. These counts move charge from anions to cations, so they compare only between sites with like neighbours, and to about 0.03 electron. A positive imbalance makes Vzz more positive, but uneven p orbitals, which aren't counted, often outweigh it.", "The isomer shift is against a source in Pt, from the density at the nucleus by a straight line that is fitted to the measured shifts of 12 sites. It misses those by nearly a fifth of their range, so the shift isn't given as a value."]}, "run_times": {"this_property": ["r²SCAN single point with electric field gradients (4 atoms, 15,884 k-points): 2.0 min on 4 vCPUs (Intel Xeon).", "r²SCAN single point with electric field gradients on a coarser k-mesh as a check (4 atoms, 6,272 k-points): 33 s on 4 vCPUs (Intel Xeon).", "r²SCAN single point (4 atoms, 3,380 k-points): 26 s on 4 vCPUs (Intel Xeon).", "Together these used 12 vCPU-minutes."]}}